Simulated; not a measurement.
{"fragment": "Al(CH3)2Br", "formula": "AlC2H6Br", "face": "Mo(321)", "about": "Part of a network of reactions for the thermal atomic layer deposition of Mo on itself. The slab was cut from the crystal at rev-vdW-DF2's lattice (a = 3.149 Å), and is 8.2 Å thick, with its lowest 45% of atoms held. It has narrow (110) terraces, between close-packed steps. In rev-vdW-DF2's tests of this slab with Cl, CO and an adatom, a finer k-mesh than the energies' moved an energy of adsorption by up to 0.02 eV (0.9%), a wider cell (where the site was the same) by 0.010 eV (0.5%), and more held layers by 0.007 eV (0.4%), where the percentages are of those energies' mean size.", "method": "Plane-wave PAW DFT. rev-vdW-DF2 made the structures and vibrations, from starts that learned potentials proposed, and r²SCAN+rVV10, optB88-vdW and RPBE are single points on those structures. optB88-vdW is close kin to rev-vdW-DF2, so their agreement shows little, and RPBE has no dispersion, so it binds large fragments too weakly. A star marks what is adsorbed. Each fragment is alone in its cell on a clean face, where a film that grows is crowded and rough. Energies are electronic, with no zero-point energy unless they say so. The slab is Mo66, with its lowest 30 atoms held, in a cell of 1.11 nm² by 25 Å, with a dipole correction. Its k-mesh is 2×2 shifted for structures and 3×3 for energies, which are extrapolated from a Gaussian smearing of 0.2 eV. Each energy had a search for lower electronic states. rev-vdW-DF2's also tested for a magnet, and the other methods have spin only where it found one. Free molecules and solids were relaxed in rev-vdW-DF2 too, in cells and meshes of their own, and each method has one cutoff for them and the slab. Atoms count as bonded within 1.22 times the sum of their covalent radii plus 0.1 Å, and hollows of different stacking aren't told apart. Wavenumbers are with the slab held still, so by the reduced mass the stretch of a bond to one of its atoms is too low, by up to about half where that atom is much the lighter.", "search": "The learned potential PET-MAD relaxed 112 starts, which were made by docking it at random sites. It then tried 64 changes to the lowest. Another learned potential relaxed 144 more starts. DFT relaxed 3 of the proposed structures.", "known_errors": ["Against 9 binding energies of H, O and small molecules on Ru, Rh and Ir, derived from measurements, the mean absolute error was 0.33 eV (29% of the mean size) in rev-vdW-DF2, 0.49 (43%) in r²SCAN+rVV10, 0.33 (29%) in optB88-vdW and 0.29 (25%) in RPBE. In rev-vdW-DF2, all of them were too strong. RPBE's error is mostly that of NH₃ and two alkanes, which it binds too weakly or not at all. In rev-vdW-DF2, 7 differences between them of over 0.2 eV (0.61 on average) were 25% off, and 100% had the right sign. So rev-vdW-DF2 missed our pass mark (0.2 eV and 25%, with differences under 50% off and 85% right in sign). Trends between faces are barely tested. No measured case had a halogen, a precursor or a large ligand, or was on Mo or a compound.", "In all 26 whole reactions that were checked against tabulated enthalpies (of metal halides, carbonyls and RuO₄), all four methods put the way from the gaseous precursor to the film too far uphill, by a mean 1.6 to 1.9 eV a molecule (47% to 57% of the mean size). Their spread doesn't show this error, and how it's shared among the steps is unknown.", "A random 75 early fragments were searched again, about three times as hard and from another seed. In rev-vdW-DF2 that found a state over 0.1 eV lower (3% of a mean formation energy) in 6 of them, by at most 0.8 eV. The larger ones among them had had about 50 to 65 starts on PET-MAD, where later ones have 112."], "first_starts_that_became_something_else_on_PET-MAD": {"Al(CH3)2* + Br*": 46, "Al(CH3)* + CH3* + Br*": 18, "Al(CH3)Br* + CH3*": 1, "Al* + 2 CH3* + Br*": 1}, "adsorption_energy_eV": {"reaction": "Al(CH3)2Br(g) → Al(CH3)2Br*", "rev-vdW-DF2": -2.89, "r²SCAN+rVV10": -3.29, "optB88-vdW": -2.79, "RPBE": -1.53, "range": "1.76 eV, 67% of their mean size (0.50 eV without RPBE)", "signs": "agree"}, "formation_energy_eV": {"reaction": "Al(solid) + HBr(g) + 2 CH4(g) → Al(CH3)2Br* + 1.5 H2(g)", "rev-vdW-DF2": -2.74, "r²SCAN+rVV10": -3.06, "optB88-vdW": -2.85, "RPBE": -1.29, "range": "1.77 eV, 71% of their mean size (0.32 eV without RPBE)", "signs": "agree"}, "desorption": {"about": "Whole, by detailed balance with an ideal gas, assuming that every collision sticks with no barrier, on 15 sites a nm². It may react sooner. The adsorbate's atoms vibrate harmonically on a rigid slab, with imaginary modes and those under 50 cm⁻¹ raised to that, which understates the entropy of what is loosely bound.", "°C": [200, 300, 400], "rev-vdW-DF2_zero_point_change_on_adsorbing_eV": -0.02, "free_energy_of_adsorption_at_10_Pa_eV": {"rev-vdW-DF2": [-1.47, -1.18, -0.88], "r²SCAN+rVV10": [-1.86, -1.57, -1.28], "optB88-vdW": [-1.37, -1.07, -0.78], "RPBE": [-0.11, 0.18, 0.48]}, "log10_rate_constant_per_s": {"rev-vdW-DF2": [-11.8, -6.5, -2.9], "r²SCAN+rVV10": [-16.0, -10.0, -5.8], "optB88-vdW": [-10.8, -5.6, -2.1], "RPBE": [2.7, 5.4, 7.3], "range": [18.7, 15.4, 13.1], "range_without_RPBE": [5.2, 4.4, 3.7]}}, "in_rev-vdW-DF2": {"bonded": "Al to 5 Mo; Br to 2 Mo; C to 1 Mo", "bonds_to_the_slab_Å": {"Al1–Mo(s)": [2.69, 2.75, 2.75, 3.19, 3.27], "Br2–Mo(s)": [2.7, 2.7], "C7–Mo(s)": [2.67]}, "own_bonds_Å": {"Al1–Br2": 2.72, "Al1–C3": 2.02, "Al1–C7": 2.03}, "bader_charge_e": -0.31, "bader_charges_e": {"Al1": 1.79, "Br2": -0.63, "C3": -0.73, "C7": -0.72}, "work_function_eV": {"clean": 4.45, "with_it": 4.22}, "d_band_centre_of_the_bonded_atoms_when_clean_eV": -0.19, "largest_move_of_a_slab_atom_Å": 0.1, "wavenumbers_cm-1": "54 74 110 131 139 145 160 173 213 236 246 268 506 527 559 598 617 656 1192 1204 1299 1314 1371 1378 2606 2662 2928 2932 3002 3006", "structure_Å": "Al1 0.00 0.00 1.06; Br2 -1.61 -1.78 2.34; C3 1.76 -0.56 1.88; H4 1.91 0.08 2.76; H5 1.64 -1.61 2.20; H6 2.75 -0.57 1.36; C7 -0.61 1.74 1.90; H8 -0.68 2.73 1.37; H9 -1.65 1.59 2.25; H10 0.05 1.94 2.76; Mo(s) -0.87 -0.28 -1.47; Mo(s) 0.08 2.16 -0.64; Mo(s) 2.13 0.28 -0.66; Mo(s) -2.85 -1.03 0.06; Mo(s) -0.85 -2.99 0.05"}, "doubts": ["Some of these results are doubtful; see the notes after them."], "notes_on_the_results": {"doubts": ["In DFT 2 of its 3 starts didn't stay whole, and the lowest of those became Al(CH3)* + CH3* + Br*, so this minimum may be a high and short-lived one, whose energy is no guide to how strongly the face binds it."]}, "run_times": ["a search for a fragment's poses with the learned potential PET-MAD (76 atoms): 407 s on 16 vCPUs (AMD EPYC).", "relaxations with a learned potential, and not DFT (76 atoms): 48 s on one shared H100.", "rev-vdW-DF2 relaxation of a slab, 4 runs (66 to 76 atoms): 29 to 906 s each on 16 vCPUs (AMD EPYC, Intel Xeon).", "rev-vdW-DF2 single point on a slab, with a search for lower electronic states, 3 runs (66 to 76 atoms): 16 to 684 s each on 16 vCPUs (AMD EPYC, Intel Xeon).", "r²SCAN+rVV10 single point on a slab, with a search for lower electronic states, 2 runs (66 to 76 atoms): 117 to 184 s each on 16 vCPUs (AMD EPYC).", "optB88-vdW single point on a slab, with a search for lower electronic states, 2 runs (66 to 76 atoms): 36 to 82 s each on 16 vCPUs (AMD EPYC, Intel Xeon).", "RPBE single point on a slab, with a search for lower electronic states, 2 runs (66 to 76 atoms): 34 to 59 s each on 16 vCPUs (AMD EPYC, Intel Xeon).", "rev-vdW-DF2 force constants of an adsorbate by finite differences in the DFT code, 2 runs (76 atoms): 701 to 728 s each on 16 vCPUs (AMD EPYC, Intel Xeon)."]}